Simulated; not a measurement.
{"formula": "VMnCoSi", "space_group": "F-43m", "property": "magnetic ground state among collinear orders", "method": {"name": "r²SCAN", "program": "dft", "known_error": "On metals of V to Ni other than oxides and halides in our tests, it told rightly whether a magnet has a net moment or is an antiferromagnet in 82 of 96, made strong magnets' net moments 14% too large on average, and gave moments to 13 of 22 that have no magnetic order. Its competing phases and elements may have used any of our builds. Put on one zero, their energies agreed within 0.13 meV per atom in nine of ten, but about one magnetic run in fifty ended in another state."}, "notes": ["The moments are spins alone, and a site's is that within a sphere whose radius is about 0.4 of its atom's shortest bond.", "The polarisation is averaged over about 0.1 eV.", "r²SCAN puts the magnetic metals Cr, Fe and Co too low in energy beside many of their compounds, so one that has been made can seem unstable, most of all where that element is among its competing phases.", "r²SCAN can give a metal moments that are too large, or that the real one lacks, and can choose the wrong order."], "caution": "Some of these results are doubtful; see the notes after them.", "structure": {"cell": {"a": 5.621}, "sites": [["V", "4a", 0, 0, 0], ["Mn", "4c", 0.25, 0.25, 0.25], ["Co", "4d", 0.75, 0.75, 0.75], ["Si", "4b", 0.5, 0.5, 0.5]], "relaxed_in": "r²SCAN", "starting_structure": "a calculated one from the Open Quantum Materials Database"}, "values": {"magnetic_order": "ferrimagnetic", "kind_of_order_is_decided_in_this_method": true, "net_moment_μB_per_formula_unit": 1.0, "magnetisation_T": 0.26, "site_moments_μB": {"V": 0.59, "Mn": -0.59, "Co": 1.05}, "spin_polarisation_at_fermi_level_percent": 100, "whole_band_gap_of_the_insulating_spin_eV": 0.66, "list_of_orders": [{"order": "the ground state's order (spins opposed in all of the Mn–V pairs at 2.43 Å and all of the Co–Mn pairs at 2.81 Å)", "energy_meV_per_magnetic_atom": 0}, {"order": "spins opposed in 1/3 of the Co–Mn pairs at 2.81 Å (no moment on V)", "energy_meV_per_magnetic_atom": 13.7}, {"order": "spins opposed in 3/4 of the Mn–V pairs at 2.43 Å and half of the Co–Mn pairs at 2.81 Å (0.3 μB on V)", "energy_meV_per_magnetic_atom": 37}]}, "ground_state": {"method": "r²SCAN", "program": "dft", "energy_above_hull_meV_per_atom": 85}, "notes_on_the_results": {"notes": ["By their coarse meshes of k-points, the list's energies can be several meV off.", "Spins are opposed in all of the Mn–V pairs at 2.43 Å and in all of the Co–Mn pairs at 2.81 Å.", "No state is clearly lower than this one, of those found from 16 collinear starts. The list's distances and energies, per V or Mn or Co atom, are from rougher runs with fewer k-points, on the structure relaxed from parallel spins. Some spins of a parallel start turned over by themselves, so there is no relaxed parallel state to compare with. The list leaves out the state without moments, which lies at +82.", "It is a half-metal, with its gap in the minority spin."]}}